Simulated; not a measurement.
{"formula": "CaMnP2O7", "space_group": "P-1", "property": "dielectric response", "method": {"name": "r²SCAN+U (U = 1.7 eV on Mn) finite displacements for the vibrations and the Born charges, by forces and Berry phases, and HSE06 perturbation theory for the electronic permittivity, at 0 K, in its magnetic order", "program": "dft", "known_error": "In our tests of this method on magnetic insulators in which HSE06 gave a value, most of them with a U, the electronic permittivity was typically 5% from the measured one (12 crystals, whose mean errors reached 10%), and the static one typically 7% (15, many measured at room temperature, whose mean errors reached 21%)."}, "notes": ["Perturbation theory here doesn't take r²SCAN with spin, so the electronic permittivity is HSE06's, on the same structure.", "The indices and the reflectance, at normal incidence, hold well below the gap and above the vibrations, and the polarisability is by Clausius and Mossotti's relation. A single permittivity is a mean over directions, and the single index and the reflectance follow from the mean electronic permittivity. The principal indices are listed lowest first, and the birefringence is their spread.", "Tensors have x along a and y in the plane of a and b, and a Born tensor is that of the atom at its site's listed position, with a row for each direction of the field. An element's sites are numbered in the structure's order.", "The listed frequencies are harmonic, at Γ and transverse, with each degenerate set given once. Stability away from Γ wasn't calculated.", "The remaining notes are on the crystal's structure and ground state.", "In our tests on oxides of divalent Mn or Ni, the gap in r²SCAN with a U was mostly too narrow, by up to 1.8 eV.", "r²SCAN+U can choose the wrong magnetic order, or give one to a crystal that really has none."], "structure": {"cell": {"a": 6.548, "b": 6.644, "c": 6.606, "alpha": 65.94, "beta": 83.15, "gamma": 87.22}, "sites": [["Ca", "2i", 0.1298, 0.3147, 0.2358], ["Mn", "2i", 0.3497, 0.7332, 0.3951], ["P", "2i", 0.1459, 0.2405, 0.7357], ["P", "2i", 0.3675, 0.8183, 0.864], ["O", "2i", 0.0199, 0.8087, 0.3822], ["O", "2i", 0.0672, 0.3573, 0.8821], ["O", "2i", 0.2366, 0.0162, 0.9017], ["O", "2i", 0.2537, 0.7588, 0.7098], ["O", "2i", 0.322, 0.3612, 0.5554], ["O", "2i", 0.3673, 0.6439, 0.1006], ["O", "2i", 0.4192, 0.0862, 0.2425]], "relaxed_in": "r²SCAN+U (U = 1.7 eV on Mn)", "starting_structure": "a measured one from the Crystallography Open Database"}, "values": {"static_permittivity": 8.55, "electronic_permittivity": 2.78, "ionic_permittivity": 5.77, "refractive_index": 1.67, "principal_refractive_indices": [1.659, 1.67, 1.674], "birefringence": 0.015, "reflectance_below_the_gap": 0.063, "electronic_polarisability_Å3_per_formula_unit": 11.6, "static_permittivity_tensor": [[8.46, 1.28, 0.04], [1.28, 9.34, -0.45], [0.04, -0.45, 7.85]], "electronic_permittivity_tensor": [[2.79, -0.01, 0], [-0.01, 2.75, 0.01], [0, 0.01, 2.8]], "born_charges_e": [{"site": "Ca", "mean": 2.52, "tensor": [[2.54, -0.15, 0.06], [-0.02, 2.48, 0.1], [0.01, 0.09, 2.54]]}, {"site": "Mn", "mean": 2.48, "tensor": [[2.51, 0.12, 0.02], [0, 2.42, 0.06], [-0.04, 0.06, 2.53]]}, {"site": "P1", "mean": 3.52, "tensor": [[3.61, -0.05, 0.07], [-0.15, 3.49, -0.29], [-0.14, 0.25, 3.46]]}, {"site": "P2", "mean": 3.52, "tensor": [[3.53, -0.08, -0.17], [0.05, 3.46, 0.16], [0.25, -0.34, 3.58]]}, {"site": "O1", "mean": -1.72, "tensor": [[-2.27, -0.29, -0.39], [-0.23, -1.28, -0.16], [-0.28, -0.23, -1.6]]}, {"site": "O2", "mean": -1.69, "tensor": [[-1.32, 0.31, 0.09], [0.26, -1.97, -0.53], [0.09, -0.57, -1.78]]}, {"site": "O3", "mean": -1.81, "tensor": [[-1.54, 0.85, -0.28], [0.88, -2.52, 0.49], [-0.26, 0.46, -1.37]]}, {"site": "O4", "mean": -1.68, "tensor": [[-1.63, -0.28, -0.24], [-0.46, -1.56, -0.64], [-0.32, -0.47, -1.85]]}, {"site": "O5", "mean": -1.77, "tensor": [[-2.05, -0.15, 0.4], [-0.16, -1.5, 0.38], [0.39, 0.28, -1.75]]}, {"site": "O6", "mean": -1.68, "tensor": [[-1.21, -0.09, -0.03], [-0.09, -1.45, 0.25], [-0.03, 0.2, -2.4]]}, {"site": "O7", "mean": -1.7, "tensor": [[-2.17, -0.19, 0.47], [-0.08, -1.57, 0.18], [0.33, 0.29, -1.35]]}], "infrared_active_frequencies_cm-1": [108, 132, 162, 169, 187, 195, 209, 222, 236, 250, 260, 288, 354, 358, 404, 434, 487, 524, 536, 541, 554, 603, 730, 931, 998, 1028, 1051, 1110, 1131, 1159], "permittivity_that_each_adds": [0.05, 1.05, 0.37, 0.52, 0.64, 0.2, 0.1, 0.6, 0.49, 0.05, 0.19, 0.34, 0.01, 0.01, 0.03, 0.02, 0.06, 0.25, 0.03, 0.08, 0.05, 0.01, 0.03, 0.13, 0.06, 0.05, 0.12, 0.06, 0.13, 0.02], "other_optical_frequencies_cm-1": [86, 102, 112, 133, 137, 152, 168, 175, 195, 205, 239, 246, 255, 265, 294, 347, 372, 388, 423, 480, 512, 536, 558, 581, 608, 747, 929, 1013, 1039, 1056, 1089, 1135, 1171], "highest_polar_longitudinal_frequency_cm-1": 1234}, "ground_state": {"method": "r²SCAN+U", "program": "dft", "energy_above_hull_meV_per_atom": 0, "magnetic_order": "antiferromagnetic"}, "notes_on_the_results": {"notes": ["Of the 5.77 that the ions add to the mean permittivity, 1.05 comes from the vibration at 132 cm⁻¹ (kinetic energy 51% Ca and 34% O), 0.64 from that at 187 cm⁻¹ (50% O and 42% Mn) and 0.60 from that at 222 cm⁻¹ (51% O, 27% Mn and 16% Ca). The polar vibrations' mean frequency, weighted by what each adds and taken over inverse squares, is 195 cm⁻¹.", "The lowest optical vibration's kinetic energy is 48% O, 32% Ca and 14% P, and the highest one's 58% O and 42% P.", "The structure's symmetry forbids piezoelectricity.", "For comparison, the crystal was relaxed again and calculated wholly in PBEsol, with a U of 3.9 eV on Mn. Its volume there is 0.3% larger. That gives a mean electronic permittivity of 3.04 and a static one of 9.12, with the lowest vibration at 87 cm⁻¹. That relaxation, and any run in PBEsol with phonons or Berry phases, count in this record's times, but not in its values."]}, "run_times": {"this_property": ["r²SCAN+U finite-difference Γ-point phonons with their ground state (44 atoms, 18 k-points, spin-polarised): 99 min on 16 vCPUs (AMD EPYC).", "r²SCAN+U single point with Berry-phase polarisation, 67 runs (44 atoms, 36 k-points, spin-polarised): 2.2 to 6.9 min each on 16 vCPUs, summing to 4.7 h.", "HSE06 single point (44 atoms, 8 k-points, spin-polarised): 2.0 min on 16 vCPUs (Intel Xeon).", "HSE06 DFPT permittivity and Born charges with their ground state (44 atoms, 8 k-points, spin-polarised): 23 min on 32 vCPUs (AMD EPYC).", "PBEsol+U single point, 2 runs (44 atoms, spin-polarised): 11 s (18 k-points) and 33 s (90 k-points) on 16 vCPUs (AMD EPYC).", "PBEsol+U relaxation (44 atoms, 18 k-points, spin-polarised, 8 steps): 58 s on 16 vCPUs (Intel Xeon).", "PBEsol+U single point with band energies, 3 runs (44 atoms, 90 k-points, spin-polarised): from 30 s (bands at 15 k-points) to 58 s (bands at 30 k-points) on 16 vCPUs (AMD EPYC), summing to 2.3 min.", "PBEsol+U DFPT Γ-point phonons, permittivity and Born charges with their ground state (44 atoms, 18 k-points, spin-polarised): 77 min on 16 vCPUs (AMD EPYC).", "Together these used 136 vCPU-hours."]}}